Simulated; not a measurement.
{"formula": "ReB2", "space_group": "P6_3/mmc", "property": "the elastic constants, and the bulk, shear and Young's moduli", "method": {"name": "small strains, starting from the crystal as relaxed in PBEsol", "program": "our DFT code", "run_in": "PBEsol", "as_run": ["Our DFT code strained the relaxed crystal, in PBEsol."], "in_general": "The cell is strained slightly along each independent direction, its atoms are relaxed, and the elastic constants are read from the stresses, in the ground state's own method and magnetic order. The moduli are Hill's means for a dense polycrystal at 0 K. They say how a perfect crystal gives at first, and nothing of when it yields or breaks. Our DFT code, VASP or ABINIT gives the forces and stresses, and our own scripts fit the constants to them. Outside our DFT code they also relax the atoms, and they correct VASP's stress for its cutoff."}, "notes": ["Our DFT code strained the relaxed crystal, in PBEsol."], "structure": {"cell": {"a": 2.89, "c": 7.453}, "sites": [["Re", "2c", "1/3", "2/3", 0.25], ["B", "4f", "1/3", "2/3", 0.5482]], "relaxed_in": "PBEsol", "starting_structure": "a measured one from the Crystallography Open Database"}, "values": {"bulk_modulus_in_GPa": 356, "shear_modulus_in_GPa": 285, "Young's_modulus_in_GPa": 675}, "notes_on_the_results": {"notes": ["Elastic constants in GPa (atoms relaxed under strains of about 2%, x along a and y in the plane of a and b): C₁₁ = 663, C₁₂ = 171, C₁₃ = 133, C₃₃ = 1063, C₄₄ = 278.", "A polycrystal, by Hill's mean: bulk modulus 356 GPa, shear modulus 285 GPa, Young's modulus 675 GPa, Poisson's ratio 0.18."]}, "run_times": {"this_calculation": ["Our DFT code, PBEsol relaxation in a fixed cell for the elastic constants, 4 runs (6 atoms, 4,761 k-points): from 3 s (3 steps) to 40 s (4 steps) on 16 vCPUs, summing to 62 s."]}}